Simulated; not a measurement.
{"formula": "C9H9N3O2S2", "space_group": "P-1", "property": "effective masses", "method": {"name": "r²SCAN+rVV10 without spin–orbit coupling or phonons, as the bare bands' conductivity masses, averaged over each edge's carriers at 300 K", "program": "The DFT code and BoltzTraP2 26.3.1"}, "notes": ["A carrier's mass is the harmonic mean over directions.", "The distance to the next band is the least at one k-point, among the states within 0.1 eV of the edge.", "Coordinates of k are in the reciprocal axes of the conventional cell.", "The remaining notes are on the crystal's structure and ground state.", "In a crystal of molecules, the gap in r²SCAN+rVV10 was typically 35 to 45% narrower than by G₀W₀ in our tests."], "caution": "Some of these results are doubtful; see the notes after them.", "values": {"electron_mass_mₑ": 2.7, "electron_masses_by_direction_mₑ": {"at 11° from [101]": 1.5, "at 13° from the normal to the ac plane": 4.2, "at 27° from [11−1]": 4.7}, "electron_density_of_states_mass_mₑ": 2.7, "effective_density_of_conduction_states_at_300_K_per_cm3": 1.1e+20, "conduction_bottom_at": "zone-boundary point k = (0.5, 0.5, 0)", "distance_to_the_next_conduction_band_eV": 0.24, "hole_mass_mₑ": 5.1, "hole_masses_by_direction_mₑ": {"at 10° from [1−11]": 3.5, "at 20° from [10−1]": 4.8, "at 8° from [110]": 11}, "hole_density_of_states_mass_mₑ": 4.8, "effective_density_of_valence_states_at_300_K_per_cm3": 2.7e+20, "valence_top_at": "zone-boundary point k = (0.5, 0.5, 0.5)", "distance_to_the_next_valence_band_eV": 0.21}, "structure": {"cell": {"a": 6.441, "b": 7.673, "c": 11.076, "alpha": 74.91, "beta": 85.05, "gamma": 74.43}, "sites": [["C", "2i", 0.0299, 0.3349, 0.3774], ["C", "2i", 0.1075, 0.2305, 0.9755], ["C", "2i", 0.1515, 0.6844, 0.6871], ["C", "2i", 0.1999, 0.1669, 0.8718], ["C", "2i", 0.2259, 0.2955, 0.0453], ["C", "2i", 0.323, 0.3009, 0.5146], ["C", "2i", 0.4126, 0.1716, 0.8389], ["C", "2i", 0.4677, 0.7625, 0.0926], ["C", "2i", 0.4384, 0.2975, 0.012], ["H", "2i", 0.0568, 0.7735, -0.0038], ["H", "2i", 0.1006, 0.8056, 0.7269], ["H", "2i", 0.1092, 0.1143, 0.8176], ["H", "2i", 0.2079, 0.5581, 0.761], ["H", "2i", 0.1544, 0.3424, 0.1271], ["H", "2i", 0.2841, 0.7069, 0.6218], ["H", "2i", 0.3029, 0.7617, 0.1211], ["H", "2i", 0.3581, 0.5575, 0.4059], ["H", "2i", 0.4685, 0.657, 0.9309], ["O", "2i", 0.232, 0.9477, 0.2765], ["O", "2i", 0.4465, 0.947, 0.6932], ["N", "2i", 0.1165, 0.4742, 0.3414], ["N", "2i", 0.2788, 0.4531, 0.4185], ["N", "2i", 0.4797, 0.2749, 0.5914], ["S", "2i", 0.1455, 0.1667, 0.51], ["S", "2i", 0.4613, 0.9075, 0.2917]], "relaxed_in": "r²SCAN+rVV10", "starting_structure": "a measured one from the Crystallography Open Database"}, "ground_state": {"method": "r²SCAN+rVV10", "program": "dft", "energy_above_hull_meV_per_atom": 266, "magnetic_order": "none"}, "notes_on_the_results": {"notes": ["The remaining notes are on the crystal's structure and ground state.", "Its volume ends 7% smaller than in the measured structure from which it began. The calculation leaves out thermal and zero-point expansion."], "on_the_method": {"known_error": "We have no test on crystals of molecules or on bands as narrow as its holes', whose masses depend strongly on the functional, and whose real carriers often hop as small polarons."}}, "run_times": {"this_property": ["r²SCAN+rVV10 single point with band energies, 5 runs (50 atoms, 24 k-points): from 15 s (bands at 61 k-points) to 44 s (bands at 320 k-points) on 16 vCPUs, summing to 2.4 min.", "BoltzTraP2, band interpolation and Boltzmann transport (50 atoms, 4 bands, 424 irreducible k-points): 4 s on 4 vCPUs (Intel Xeon).", "Together these used 39 vCPU-minutes."]}}